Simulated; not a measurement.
{"formula": "Ca4Bi2Te", "space_group": "I-42d", "property": "electric field gradients and quadrupole couplings", "method": {"name": "r²SCAN+rVV10", "program": "dft", "known_error": "In our tests on 74 crystals, 83 quadrupole couplings of various elements lay typically 10% from the measured ones, and within 25% four times in five, though small ones can be far off."}, "notes": ["The gradients are for atoms at rest. Vzz is the tensor's principal value of largest size. A coupling is the size of eQVzz/h, for the isotope's tabulated quadrupole moment Q (Stone, IAEA, INDC(NDS)-0833, 2021, and for Bi arXiv:2503.19488). The gradients are calculated with harder PAW data than usual, which can change the gradients at elements other than Bi by about a tenth.", "Spin–orbit coupling is left out, which can move the gradients at and beside Bi and Te. In our tests it moved some heavy elements' by next to nothing, and Bi's in Bi₂Se₃ by over half.", "The remaining notes are on the crystal's structure and ground state.", "Without spin–orbit coupling, the gap in r²SCAN+rVV10 of a compound of Pb, Bi or Po can be far wider than the real one, as it is in PbTe and Bi₂Te₃.", "With spin–orbit coupling a gap in r²SCAN+rVV10 is usually too narrow, so it needn't be nearer the real one than the gap without."], "values": {"sites": {"Ca": {"Vzz_1e21_V_per_m2": -1.25, "asymmetry": 0.23, "isotope": "43Ca", "quadrupole_coupling_size_MHz": 1.24, "highest_NQR_line_MHz": 0.264}, "Bi": {"Vzz_1e21_V_per_m2": 12.2, "asymmetry": 0.62, "Vzz_axis": "at right angles to c", "isotope": "209Bi", "quadrupole_coupling_size_MHz": 124, "highest_NQR_line_MHz": 20.1}, "Te": {"Vzz_1e21_V_per_m2": 5.21, "asymmetry": 0.0}}}, "structure": {"cell": {"a": 9.551, "c": 9.551}, "sites": [["Ca", "16e", 0.0746, 0.1758, 0.3061], ["Bi", "8d", 0.369, 0.25, 0.125], ["Te", "4a", 0, 0, 0]], "relaxed_in": "r²SCAN+rVV10", "starting_structure": "a guess, made by putting other elements into another crystal's structure, and relaxing or resizing it with learned potentials"}, "ground_state": {"method": "r²SCAN+rVV10", "program": "dft", "energy_above_hull_meV_per_atom": 0, "magnetic_order": "none"}, "notes_on_the_results": {"notes": ["By Löwdin's projections, Bi's p orbital along the axis of Vzz holds 1.40 electrons, and the two across it 1.43 each on average. These counts move charge from anions to cations, so they compare only between sites with like neighbours, and to about 0.03 electron. In our tests an imbalance of under 0.2 electron followed the gradient poorly."]}, "run_times": {"this_property": ["r²SCAN+rVV10 single point with electric field gradients (14 atoms, 5×5×5 k-mesh, 800 eV cutoff): 2.0 min on 4 vCPUs (AMD EPYC).", "r²SCAN+rVV10 single point (14 atoms, 5×5×5 k-mesh): 44 s on 4 vCPUs (AMD EPYC).", "Together these used 11 vCPU-minutes."]}}